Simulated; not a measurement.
{"formula": "LiMg(SO4)F", "space_group": "P-1", "property": "Bader charges", "method": {"name": "r²SCAN, with Bader's analysis of the density", "program": "our DFT code", "known_error": "In our tests on over 100 crystals, our DFT code's and VASP's mean charges of an element differed by 0.01 e in the median, and by about 0.3 e at most, in perchlorates, where our DFT code's match a calculation with all the electrons."}, "notes": ["A Bader charge is not an oxidation state: in a salt it's usually smaller, and in an alloy it also counts how the atoms share the space.", "Our own script averages the atoms' charges, and gives any maximum of the density on a bond between two like atoms of a non-metal or metalloid to those atoms.", "The remaining notes are on the crystal's structure and ground state.", "The gap in r²SCAN is typically 20 to 30% too narrow, by our tests."], "values": {"mean_charges_e": {"Li": 0.92, "Mg": 1.79, "S": 4.12, "O": -1.48, "F": -0.9}, "mean_basin_volumes_Å3": {"Li": 3.3, "Mg": 4.6, "S": 3.3, "O": 15.4, "F": 14.6}}, "structure": {"cell": {"a": 5.154, "b": 5.394, "c": 7.111, "alpha": 106.81, "beta": 107.69, "gamma": 97.52}, "sites": [["Li", "2i", 0.2632, 0.6335, 0.2786], ["Mg", "1a", 0, 0, 0], ["Mg", "1b", 0, 0, 0.5], ["S", "2i", 0.3285, 0.635, 0.749], ["O", "2i", 0.114, 0.6542, 0.8489], ["O", "2i", 0.2697, 0.7658, 0.5891], ["O", "2i", 0.3215, 0.3514, 0.6455], ["O", "2i", 0.3889, 0.2435, 0.0918], ["F", "2i", 0.1088, 0.9165, 0.2555]], "relaxed_in": "r²SCAN", "starting_structure": "a calculated one from the Alexandria database"}, "ground_state": {"method": "r²SCAN", "program": "our DFT code", "energy_above_hull_meV_per_atom": 2, "magnetic_order": "none"}, "run_times": {"this_property": ["Our DFT code, r²SCAN single point with Bader charges (16 atoms, 245 k-points): 8 s on 16 vCPUs (AMD EPYC)."]}}